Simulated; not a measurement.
{"formula": "Sn3Ge", "space_group": "P-4m2", "property": "dilute substitutional solute", "of": {"solute": "Zr"}, "method": {"name": "r²SCAN supercell, relaxed in a fixed cell and corrected for its strain", "program": "dft", "known_error": "In pure non-magnetic metals, plain r²SCAN missed 22 measured heats of solution by 0.13 eV on average and up to 0.5, 32 changes of volume by 0.6 Å³ and up to 3.8, with transition metals' the worst, and 18 bindings with a vacancy by 0.07 eV and up to 0.2, and all three heats at saturation were 0.3 to 0.7 eV too high; no compound was checked."}, "notes": ["One atom of Zr took the place of one of Sn or Ge in a supercell of 48 atoms that repeats every 11.9 Å, and the atoms were relaxed in the fixed cell. Each of three unlike sites was calculated.", "No site between the atoms was calculated. Each relaxation kept its starting symmetry, so a lower form with less would have been missed. Zero-point motion and the entropy of vibrations are left out.", "An element's sites are numbered in the order in which the structure lists them.", "The values leave out spin–orbit coupling.", "The remaining notes are on the crystal's structure and ground state.", "r²SCAN puts grey tin, the reference for Sn, about 0.1 eV per atom too far below white tin, the metal (against the real difference in Mehl et al., arXiv:2010.07168). So a metal's formation energy can be about 0.1 eV too high for each Sn atom, as our fit to measured intermetallics also finds, with a wide scatter. That changes its energy above the hull only where elemental Sn is a competing phase."], "values": {"replaces": "Sn", "site": ["Sn", "2g", 0, 0.5, 0.266], "heat_of_solution_from_its_element_eV": 1.05, "chemical_potential_of_the_replaced_atom_for_that_heat_from_its_element_eV": 0.0, "heat_of_solution_at_saturation_eV": 2.93, "change_of_volume_Å3_per_solute_atom": 1.0}, "structure": {"cell": {"a": 4.486, "c": 6.37}, "sites": [["Sn", "1a", 0, 0, 0], ["Sn", "2g", 0, 0.5, 0.266], ["Ge", "1c", 0.5, 0.5, 0.5]], "relaxed_in": "r²SCAN", "starting_structure": "an ordered model of a disordered alloy, made by putting other elements into a structure from the Materials Project or the Crystallography Open Database and relaxing it with the learned potential PET-OMat"}, "ground_state": {"method": "r²SCAN", "program": "dft", "energy_above_hull_meV_per_atom": 40, "magnetic_order": "none"}, "notes_on_the_results": {"notes": ["Its heat of solution on Sn2 is 1.05 eV, counted from ω-Zr (space group P6/mmm, lower in r²SCAN than its usual form). That is for the growth of the host that favours the solute most, with a chemical potential, counted from the element at 0 K, of 0.00 eV for Sn, in equilibrium with elemental Ge. It would be 1.53 eV on Ge and 1.81 eV on Sn1, in the growth that favours each. At saturation the heat on Sn2 is 2.93 eV, with chemical potentials, counted from the elements at 0 K, of −1.88 eV for Zr and 0.00 eV for Sn, in equilibrium with elemental Sn and solid ZrGe₂ from the Materials Project. The higher that is, the less dissolves. The host lies 40 meV per atom above its competing phases, which set the chemical potentials. Its own atoms' are on average that much higher, and one element's may be several times that, which would shift the heats.", "Relaxing moves the nearest atoms: 2 Ge by 0.09 Å outwards on average; 2 Sn by 0.09 Å inwards on average. By the cell's stress and the host's bulk modulus, each atom of Zr would swell the crystal by 1.0 Å³, or 3% of a mean atom's volume. The Zr has next to no moment."]}, "run_times": {"this_property": ["Choice of a supercell: 3 s on 16 vCPUs (Intel Xeon).", "r²SCAN single point, 9 runs: from 22 s (4 atoms, 1,152 k-points) to 3.3 min (48 atoms, 96 k-points) on 16 vCPUs (AMD EPYC), summing to 14 min.", "r²SCAN relaxation in a fixed cell, 6 runs (48 atoms, 12 k-points): from 45 s to 94 s (both of those: 4 steps) on 16 vCPUs (AMD EPYC), summing to 6.2 min.", "Together these used 5.5 vCPU-hours.", "Its runs, timed or not, include those on the perfect crystal, but not any shared ones behind its elements' energies and its competing phases."]}}